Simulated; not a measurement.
{"formula": "ZrRhP", "space_group": "Pnma", "property": "shifts of the vibrations at Γ with pressure", "method": {"name": "harmonic modes at Γ, from force constants by perturbation theory in r²SCAN, in cells with 2% less and more volume, with the shape and atoms relaxed", "program": "The DFT code, with our own scripts for the modes and their slopes", "known_error": "In our only test on a metal, Sb, the slope was nearly twice the measured one, while in 14 insulators without moments, half of 62 measured slopes, all under 10 cm⁻¹ per GPa, were met within 0.4."}, "notes": ["A Grüneisen parameter is −d ln ν/d ln V, and a slope is that times the frequency over the bulk modulus, both at zero pressure and 0 K.", "In our tests, two codes' Grüneisen parameters differed by up to 0.15 for lines above 170 cm⁻¹, and mostly by up to 0.4 for those from 90 to 150, and none under 90 was compared. For a line near 90 cm⁻¹ that pressure softens fast, they were −5.9 and −4.4.", "In our tests on 20 non-magnetic metals in r²SCAN, 1.5 times the k-points along each axis changed the highest line's Grüneisen parameter by 3% or less in 18, and by 10 and 14% in the other two.", "The k-points can move a metal's low modes far: in our tests a denser mesh raised one by half in one metal, and made a large imaginary one real in another."], "caution": "Some of these results are doubtful; see the notes after them.", "values": {"highest_mode_slope_cm-1_per_GPa": 3.4, "highest_mode_gruneisen_parameter": 1.94, "least_gruneisen_parameter_of_modes_from_50_cm-1": 1.56, "modes": [{"frequency_cm-1": 97, "symmetry": "Au", "allowed_in": "neither Raman nor infrared", "gruneisen_parameter": 3.3, "slope_cm-1_per_GPa": 1.5, "kinetic_energy_and_motion": "Rh 88%"}, {"frequency_cm-1": 113, "symmetry": "B3u", "allowed_in": "infrared", "gruneisen_parameter": 2.9, "slope_cm-1_per_GPa": 1.6, "kinetic_energy_and_motion": "Rh 74%, Zr 22%"}, {"frequency_cm-1": 121, "symmetry": "B1u", "allowed_in": "infrared", "gruneisen_parameter": 2.3, "slope_cm-1_per_GPa": 1.3, "kinetic_energy_and_motion": "Rh 92%"}, {"frequency_cm-1": 143, "symmetry": "B2g", "allowed_in": "Raman", "gruneisen_parameter": 2.8, "slope_cm-1_per_GPa": 1.9, "kinetic_energy_and_motion": "Rh 89%"}, {"frequency_cm-1": 146, "symmetry": "Ag", "allowed_in": "Raman", "gruneisen_parameter": 2.5, "slope_cm-1_per_GPa": 1.8, "kinetic_energy_and_motion": "Rh 93%"}, {"frequency_cm-1": 148, "symmetry": "B1g", "allowed_in": "Raman", "gruneisen_parameter": 2.0, "slope_cm-1_per_GPa": 1.4, "kinetic_energy_and_motion": "Zr 89%"}, {"frequency_cm-1": 153, "symmetry": "B1g", "allowed_in": "Raman", "gruneisen_parameter": 2.6, "slope_cm-1_per_GPa": 1.9, "kinetic_energy_and_motion": "Rh 91%"}, {"frequency_cm-1": 154, "symmetry": "B2u", "allowed_in": "infrared", "gruneisen_parameter": 3.2, "slope_cm-1_per_GPa": 2.3, "kinetic_energy_and_motion": "Rh 51%, Zr 48%"}, {"frequency_cm-1": 158, "symmetry": "Au", "allowed_in": "neither Raman nor infrared", "gruneisen_parameter": 2.3, "slope_cm-1_per_GPa": 1.8, "kinetic_energy_and_motion": "Zr 93%"}, {"frequency_cm-1": 160, "symmetry": "B3g", "allowed_in": "Raman", "gruneisen_parameter": 2.6, "slope_cm-1_per_GPa": 2.0, "kinetic_energy_and_motion": "Rh 89%"}, {"frequency_cm-1": 161, "symmetry": "Ag", "allowed_in": "Raman", "gruneisen_parameter": 1.9, "slope_cm-1_per_GPa": 1.4, "kinetic_energy_and_motion": "Zr 80%"}, {"frequency_cm-1": 172, "symmetry": "B3u", "allowed_in": "infrared", "gruneisen_parameter": 2.45, "slope_cm-1_per_GPa": 2.0, "kinetic_energy_and_motion": "Zr 56%, Rh 38%"}, {"frequency_cm-1": 173, "symmetry": "B2g", "allowed_in": "Raman", "gruneisen_parameter": 2.68, "slope_cm-1_per_GPa": 2.2, "kinetic_energy_and_motion": "Rh 91%"}, {"frequency_cm-1": 177, "symmetry": "B3g", "allowed_in": "Raman", "gruneisen_parameter": 2.15, "slope_cm-1_per_GPa": 1.8, "kinetic_energy_and_motion": "Zr 95%"}, {"frequency_cm-1": 177, "symmetry": "Ag", "allowed_in": "Raman", "gruneisen_parameter": 1.56, "slope_cm-1_per_GPa": 1.3, "kinetic_energy_and_motion": "Zr 51%, Rh 36%"}, {"frequency_cm-1": 180, "symmetry": "B1u", "allowed_in": "infrared", "gruneisen_parameter": 2.41, "slope_cm-1_per_GPa": 2.1, "kinetic_energy_and_motion": "Zr 53%, Rh 40%"}, {"frequency_cm-1": 190, "symmetry": "Ag", "allowed_in": "Raman", "gruneisen_parameter": 2.51, "slope_cm-1_per_GPa": 2.3, "kinetic_energy_and_motion": "Rh 57%, Zr 40%"}, {"frequency_cm-1": 191, "symmetry": "B2g", "allowed_in": "Raman", "gruneisen_parameter": 1.97, "slope_cm-1_per_GPa": 1.8, "kinetic_energy_and_motion": "Zr 74%, Rh 15%"}, {"frequency_cm-1": 193, "symmetry": "B3u", "allowed_in": "infrared", "gruneisen_parameter": 2.3, "slope_cm-1_per_GPa": 2.1, "kinetic_energy_and_motion": "Zr 62%, Rh 37%"}, {"frequency_cm-1": 213, "symmetry": "B1u", "allowed_in": "infrared", "gruneisen_parameter": 2.11, "slope_cm-1_per_GPa": 2.1, "kinetic_energy_and_motion": "Zr 81%, Rh 16%"}, {"frequency_cm-1": 221, "symmetry": "B2g", "allowed_in": "Raman", "gruneisen_parameter": 1.83, "slope_cm-1_per_GPa": 1.9, "kinetic_energy_and_motion": "Zr 98%"}, {"frequency_cm-1": 303, "symmetry": "B3u", "allowed_in": "infrared", "gruneisen_parameter": 2.32, "slope_cm-1_per_GPa": 3.4, "kinetic_energy_and_motion": "P 87%; stretches Rh–P"}, {"frequency_cm-1": 319, "symmetry": "B1u", "allowed_in": "infrared", "gruneisen_parameter": 2.18, "slope_cm-1_per_GPa": 3.3, "kinetic_energy_and_motion": "P 86%; stretches Rh–P"}, {"frequency_cm-1": 328, "symmetry": "Ag", "allowed_in": "Raman", "gruneisen_parameter": 2.13, "slope_cm-1_per_GPa": 3.4, "kinetic_energy_and_motion": "P 90%; stretches Rh–P"}, {"frequency_cm-1": 329, "symmetry": "B2g", "allowed_in": "Raman", "gruneisen_parameter": 1.75, "slope_cm-1_per_GPa": 2.8, "kinetic_energy_and_motion": "P 98%"}, {"frequency_cm-1": 332, "symmetry": "Ag", "allowed_in": "Raman", "gruneisen_parameter": 1.94, "slope_cm-1_per_GPa": 3.1, "kinetic_energy_and_motion": "P 78%, Zr 21%"}, {"frequency_cm-1": 334, "symmetry": "B3u", "allowed_in": "infrared", "gruneisen_parameter": 1.79, "slope_cm-1_per_GPa": 2.9, "kinetic_energy_and_motion": "P 89%; stretches Rh–P"}, {"frequency_cm-1": 337, "symmetry": "Au", "allowed_in": "neither Raman nor infrared", "gruneisen_parameter": 1.87, "slope_cm-1_per_GPa": 3.0, "kinetic_energy_and_motion": "P 94%; stretches Rh–P"}, {"frequency_cm-1": 339, "symmetry": "B2u", "allowed_in": "infrared", "gruneisen_parameter": 1.95, "slope_cm-1_per_GPa": 3.2, "kinetic_energy_and_motion": "P 85%; stretches Rh–P"}, {"frequency_cm-1": 343, "symmetry": "B3g", "allowed_in": "Raman", "gruneisen_parameter": 1.89, "slope_cm-1_per_GPa": 3.1, "kinetic_energy_and_motion": "P 93%; stretches Rh–P"}, {"frequency_cm-1": 349, "symmetry": "B1u", "allowed_in": "infrared", "gruneisen_parameter": 1.7, "slope_cm-1_per_GPa": 2.8, "kinetic_energy_and_motion": "P 87%"}, {"frequency_cm-1": 360, "symmetry": "B1g", "allowed_in": "Raman", "gruneisen_parameter": 1.89, "slope_cm-1_per_GPa": 3.2, "kinetic_energy_and_motion": "P 84%; stretches Rh–P"}, {"frequency_cm-1": 363, "symmetry": "B2g", "allowed_in": "Raman", "gruneisen_parameter": 1.94, "slope_cm-1_per_GPa": 3.4, "kinetic_energy_and_motion": "P 85%; stretches Rh–P"}], "bulk_modulus_GPa": 209, "percent_change_of_axes_for_1_percent_of_volume": {"a": 0.39, "b": 0.31, "c": 0.3}}, "structure": {"cell": {"a": 6.517, "b": 3.799, "c": 7.407}, "sites": [["Zr", "4c", 0.0267, 0.25, 0.1807], ["Rh", "4c", 0.1436, 0.25, 0.5626], ["P", "4c", 0.2605, 0.25, 0.878]], "relaxed_in": "r²SCAN", "starting_structure": "a calculated one from the Materials Project"}, "ground_state": {"method": "r²SCAN", "program": "dft", "energy_above_hull_meV_per_atom": 0, "magnetic_order": "none"}, "notes_on_the_results": {"notes": ["If it's really a metal, free electrons largely hide the infrared lines.", "A separate calculation of its harmonic spectrum, by frozen waves, found no imaginary mode at its own wavevectors.", "The remaining notes are on the crystal's structure and ground state.", "The ground state's bands, in r²SCAN, touch or overlap only slightly, and that functional can close a real gap."]}, "run_times": {"this_property": ["r²SCAN relaxation in a fixed cell, 6 runs (12 atoms, 500 k-points): from 12 s (1 step) to 25 s (4 steps) on 16 vCPUs (AMD EPYC), summing to 1.8 min.", "r²SCAN DFPT Γ-point phonons with their ground state, 3 runs (12 atoms, 500 k-points): 16 to 18 min each on 16 vCPUs (AMD EPYC), summing to 51 min.", "Together these used 14 vCPU-hours."]}}